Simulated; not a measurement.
{"formula": "SrP2", "space_group": "P2_1/c", "property": "self-trapping of a carrier as a small polaron", "of": {"carrier": "electron"}, "method": {"name": "r²SCAN supercell at one k-point, searched from several distortions in PBEsol, with the carrier's self-interaction avoided by taking its energy from an orbital of the distorted, neutral cell and its forces from a run with a twentieth of it, and corrected for the cell's size", "program": "VASP 6.6.1, with our DFT code for the permittivities, and pydefect 0.10.1 for the correction", "known_error": "In 34 cases in oxides and halides, of which only three were free holes, it agreed with measurement on whether a carrier traps itself."}, "notes": ["A starting distortion around a single atom was calculated for Sr, and for no other element.", "Only a few of the crystal's bonds and sites were distorted, so a trap elsewhere isn't ruled out."], "values": {"trapping_energy_eV": 0.0}, "structure": {"cell": {"a": 6.152, "b": 11.947, "c": 7.499, "beta": 126.8}, "sites": [["Sr", "2a", 0, 0, 0], ["Sr", "4e", 0.2907, 0.1667, 0.6869], ["P", "4e", 0.1609, 0.6932, 0.3326], ["P", "4e", 0.2912, 0.6319, 0.9345], ["P", "4e", 0.4309, 0.6017, 0.2831]], "relaxed_in": "r²SCAN", "starting_structure": "a calculated one from the Materials Project"}, "ground_state": {"method": "r²SCAN", "program": "our DFT code", "energy_above_hull_meV_per_atom": 0, "magnetic_order": "none"}, "notes_on_the_results": {"notes": ["The supercell has 54 atoms, and its images lie 9.9 Å apart. In that cell, at one mean-value k-point, away from Γ, VASP relaxed four starting distortions with PBEsol, in which none bound the electron, and then the likeliest of them with r²SCAN. In r²SCAN, at that k-point, the undistorted cell's lowest empty orbital is 54% on P and 46% on Sr, counting only what lies within spheres about the atoms, which would miss much of it if it is s-like.", "No self-trapped electron was found. Held on a bonded pair of P that were 2.20 Å apart, it costs 0.33 eV more than a free electron at the conduction-band bottom, and is on the verge of spreading out. So the trapping energy is given as 0. A large polaron, wider than the cell, isn't ruled out.", "The remaining notes are on the crystal's structure and ground state.", "At its size, the gap in r²SCAN is typically 20 to 40% too narrow, by our tests, and can be under half the real one."]}, "run_times": {"this_property": ["Our DFT code, r²SCAN single point (18 atoms, 20 k-points): 11 s on 4 vCPUs (AMD EPYC).", "Our DFT code, r²SCAN DFPT Γ-point phonons, permittivity and Born charges with their ground state (18 atoms, 60 k-points, further k-points of its own for the field's response): 1.9 min on 16 vCPUs (AMD EPYC).", "pydefect, finite-size charge corrections: 4 s on 4 vCPUs (Intel Xeon)."]}}